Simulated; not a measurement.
{"formula": "La6Ir3Sn", "space_group": "P2_1/m", "property": "plasma frequency and Fermi velocity", "method": {"name": "r²SCAN", "program": "The DFT code and BoltzTraP2 26.3.1", "known_error": "In our tests on 28 metals, its plasma frequencies missed the measured ones by 13% in the median and were mostly too high, most of all in the magnets Fe and FeSn, at 1.7 and 2.6 times the measured."}, "notes": ["BoltzTraP2 interpolated the bands from 1859 irreducible k-points. The sums over the Fermi surface are at 300 K, without spin–orbit coupling. The plasma frequency is Drude's, unscreened. All electrons are taken to have one mean free path λ, which isn't calculated. Correlations that make electrons heavier are left out."], "values": {"plasma_frequency_eV": 1.64, "rms_fermi_velocity_1e5_m_per_s": 2.1, "resistivity_times_mean_free_path_1e-16_ohm_m2": 42.1, "lowest_plasma_frequency_eV": 1.37, "highest_plasma_frequency_eV": 1.79, "resistivity_times_mean_free_path_along_best_axis_1e-16_ohm_m2": 36.5, "resistivity_times_mean_free_path_along_worst_axis_1e-16_ohm_m2": 56.0}, "structure": {"cell": {"a": 11.89, "b": 4.361, "c": 12.377, "beta": 107.76}, "sites": [["La", "2e", 0.0347, 0.25, 0.3964], ["La", "2e", 0.1046, 0.25, 0.9451], ["La", "2e", 0.3635, 0.25, 0.5397], ["La", "2e", 0.5797, 0.25, 0.9134], ["La", "2e", 0.7136, 0.25, 0.2344], ["La", "2e", 0.7872, 0.25, 0.7386], ["Ir", "2e", 0.0438, 0.25, 0.1654], ["Ir", "2e", 0.3413, 0.25, 0.9154], ["Ir", "2e", 0.8166, 0.25, 0.5018], ["Sn", "2e", 0.4469, 0.25, 0.3023]], "relaxed_in": "r²SCAN", "starting_structure": "a calculated one from the Alexandria database"}, "ground_state": {"method": "r²SCAN", "program": "dft", "energy_above_hull_meV_per_atom": 19, "magnetic_order": "none"}, "notes_on_the_results": {"notes": ["The plasma frequency is 1.79 eV along b, 1.73 at 8° from a and 1.37 at 8° from the normal to the ab plane, with a root mean square of 1.64. On their own k-mesh, these sums have 0.72 states per eV and atom at the Fermi level.", "The resistivity times λ is 36.5 × 10⁻¹⁶ Ω m² along b, 38.5 at 11° from a and 56.0 at 11° from the normal to the ab plane, with a harmonic mean of 42.1."]}, "run_times": {"this_property": ["r²SCAN single point with band energies, 11 runs (20 atoms, 84 k-points): from 36 s (bands at 104 k-points) to 2.4 min (bands at 620 k-points) on 16 vCPUs, summing to 16 min.", "BoltzTraP2, band interpolation and Boltzmann transport, 5 runs (20 atoms, 10 bands): from 3 s (39 irreducible k-points) to 15 s (1,859 irreducible k-points) on 4 vCPUs, summing to 30 s.", "Together these used 4.3 vCPU-hours."]}}